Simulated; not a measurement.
{"formula": "MgMnV4O12", "space_group": "C2", "property": "magnetocrystalline anisotropy and orbital moments", "method": {"name": "r²SCAN with spin–orbit coupling, in the projected form, by second variation", "program": "dft", "known_error": "On insulators with first-row d³ or high-spin d⁵ ions in our tests, it missed the measured anisotropy by up to 0.35 meV per magnetic atom. On eight of those in the DFT code, second variation missed by up to 0.13 meV, which was half of that crystal's measured value, and gave the wrong sign for one with a tiny anisotropy. r²SCAN has no unique form for spins that can tilt. On 60 random magnets with small cells, in the DFT code but with older PAW data and coarser k-meshes, the spin–orbit part in its multicollinear form, which we trust less, differed from the projected form's by a median of 21%, and had the other sign for 6. In the projected form, second variation came within 10% of self-consistent runs for 56 of the 58 of those that had both."}, "notes": ["These values belong to the calculated collinear order, which may well not be the real one, and another order would have others.", "The anisotropy field is 2K/M, the magnetic hardness is √(K/μ₀M²), and the bound on the energy product is for a coercivity as large as that field.", "The anisotropy is for 0 K, and includes the dipolar energy.", "An element's sites are numbered as they come in the structure.", "The remaining notes are on the crystal's structure and ground state.", "In our tests on oxides of divalent Mn or Ni, the gap in r²SCAN with a U was mostly too narrow, by up to 1.8 eV.", "r²SCAN+U can choose the wrong magnetic order, or give one to a crystal that really has none."], "caution": "Some of these results are doubtful; see the notes after them.", "structure": {"cell": {"a": 10.07, "b": 9.054, "c": 5.814, "beta": 110.85}, "sites": [["Mg", "2a", 0, 0, 0], ["Mn", "2b", 0, 0.8253, 0.5], ["V", "4c", 0.2017, 0.3229, 0.9932], ["V", "4c", 0.2032, 0.5014, 0.4971], ["O", "4c", 0.1182, 0.9897, 0.383], ["O", "4c", 0.1196, 0.835, 0.8957], ["O", "4c", 0.1366, 0.407, 0.6996], ["O", "4c", 0.1413, 0.4191, 0.202], ["O", "4c", 0.1466, 0.1511, 0.9734], ["O", "4c", 0.1503, 0.6743, 0.4736]], "relaxed_in": "r²SCAN+U (U = 1.7 eV on Mn and 1 eV on V)", "starting_structure": "a calculated one from the Materials Project"}, "values": {"anisotropy_constant_MJ_per_m3": 0.04, "anisotropy_energy_meV_per_magnetic_atom": 0.062, "easy_axis": "[1 0 0.45]", "hard_axis": "b", "direction_is_clear_of_the_known_error": false, "anisotropy_field_T": 0.43, "magnetic_hardness_parameter": 0.95, "bound_on_the_energy_product_kJ_per_m3": 11, "spin_magnetisation_T": 0.24}, "ground_state": {"method": "r²SCAN+U", "program": "dft", "energy_above_hull_meV_per_atom": 0, "magnetic_order": "ferromagnetic", "kind_of_order_is_decided_in_this_method": false}, "notes_on_the_results": {"notes": ["Spin–orbit coupling is added to the collinear state by second variation. In r²SCAN the spin moments within atomic spheres are Mn 4.03, V2 0.10, V1 0.05 μB. This calculation leaves out the U, so its moments and gap differ from the ground state's. Without spin–orbit coupling, and on a rough k-mesh, the gap is about 1.6 eV.", "The easiest direction comes out as [1 0 0.45]. Spins along [0.06 0 1] cost 0.062 meV per magnetic atom more, and along b, the hardest, 0.083. The barrier between the first two is K = 0.0398 MJ/m³, to within about 0.0008 from the k-points and their smearing. In our tests on insulators semilocal functionals have missed by as much as this K, so which direction is easiest is in some doubt.", "In meV per magnetic atom, the energy along [0.06 0 1] less that along [1 0 0.45] is made of +0.062 from spin–orbit coupling in second variation and +0.000 from the dipolar fields between the atoms (without a sample's shape). Half the change in each element's spin–orbit energy is Mg +0.000, Mn +0.031, V +0.037, O −0.006. That splits what two elements cause together equally between them, and would add up to the first part if second order were exact.", "Orbital moments projected on orthogonalised (Löwdin) atomic orbitals are all under 0.002 μB.", "The dipolar part is summed over the spin density of the run without spin–orbit coupling. It leaves out each atom's field on itself, taking an atom to be all the points that lie nearest to it. With touching spheres as the atoms, it would be −0.002 meV per magnetic atom, in place of +0.000.", "In its projected form, r²SCAN sees the spin density only along the direction that is being tested, so a tilt of the spins away from that direction has no exchange field.", "The finest k-mesh has 288 points, with a smearing of 0.05 eV. The directions are compared by their free energies at that smearing. The PAW data and the cutoff, of 594 eV, are the defaults of the DFT code.", "The remaining notes are on the crystal's structure and ground state.", "The crystal's relaxation began in space group P1 with 18 atoms in the primitive cell, and ended within 0.03 Å of the higher symmetry of space group C2.", "The magnetic order is undecided, since the lowest states are too close to rank with confidence.", "The gap depends on the order: in r²SCAN+U and on the same k-points, another state, with opposed spins and no net moment, has a gap that is 0.06 eV wider."]}, "run_times": {"this_property": ["r²SCAN single point (18 atoms, 36 k-points, spin-polarised): 58 s on 4 vCPUs (Intel Xeon).", "NumPy and SciPy, dipolar sum over the spin density: 22 s on 4 vCPUs (Intel Xeon).", "r²SCAN single point with force-theorem magnetic anisotropy, continued from the converged state (18 atoms, 36 k-points, 288-point k-mesh for the non-self-consistent bands, spin-polarised): 18 min on 4 vCPUs (Intel Xeon).", "Together these used 76 vCPU-minutes."]}}